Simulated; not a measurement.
{"formula": "C7H8IN", "space_group": "P2_12_12_1", "property": "relaxed structure and formation energy", "method": {"name": "r²SCAN+rVV10", "program": "dft", "known_error": "On molecular and organic crystals with hydrogen in our tests, none with a Hubbard U, it put 14 formation energies 0.1 eV per atom below their measured enthalpies, and made volumes 5% too small, on average. Its competing phases and elements may have used any of our builds. Put on one zero, their energies agreed within 0.13 meV per atom in nine of ten, but about one magnetic run in fifty ended in another state."}, "notes": ["The values with spin–orbit coupling rest on a further run, with no atom moved. All the others leave it out.", "The hull is built from a list of measured and predicted phases of these elements, in the same method. Most of those were relaxed by a learned potential and then loosely by DFT, which in a few left the potential's cell as it was.", "The formation energy leaves out zero-point energy, which matters with so much hydrogen, and in our tests those of compounds rich in N–H bonds lay 0.06 to 0.19 eV per atom below their measured enthalpies.", "The cohesive energy is relative to free atoms, and not to free molecules.", "An organic compound can lie far above the hull and still keep, since its bonds change only over high barriers.", "The groups are judged by their atoms' distances, and leave out bonds to metals.", "A label such as C1 counts that element's sites, in the structure's order.", "The formation energy is relative to graphite, H₂ molecules, N₂ molecules and solid I₂.", "Our list of phases has no other structure of this formula, so none was compared.", "In a crystal of molecules, the gap in r²SCAN+rVV10 was typically 35 to 45% narrower than by G₀W₀ in our tests."], "values": {"formation_energy_eV_per_atom": -0.05, "energy_above_hull_meV_per_atom": 202, "cohesive_energy_eV_per_atom": 4.69, "band_gap_eV": 3.36, "gap_is_direct": false, "least_direct_gap_eV": 3.43, "density_g_per_cm3": 2.12, "volume_Å3_per_atom": 10.74, "magnetic_order": "none", "formation_energy_with_spin_orbit_eV_per_atom": -0.049, "band_gap_with_spin_orbit_eV": 3.35, "least_direct_gap_with_spin_orbit_eV": 3.42, "covalent_groups_of_non_metals_per_formula_unit": {"C7H8IN": 1}, "dimensions_of_bonding": 0, "is_polar": false, "nearest_neighbours_Å": {"H–N": 1.01, "C–H": 1.08, "C–C": 1.39, "C–N": 1.39, "C–I": 2.11}, "neighbours": {"C1": "3 H (2 at 1.09 and 1 at 1.10 Å) and 1 C at 1.50 Å", "C2, C3 and C5": "1 H at 1.08 to 1.09 Å and 2 C at 1.39 to 1.40 Å (C–C–C 119 to 121°)", "C4": "3 C (1 at 1.39, 1 at 1.41 and 1 at 1.50 Å)", "C6": "2 C at 1.39 Å (121° apart) and 1 I at 2.11 Å", "C7": "1 N at 1.39 Å and 2 C at 1.40 and 1.41 Å", "H1": "1 N at 1.01 Å, facing 1 N at 2.33 Å (N–H···N 161°)", "H2, H3, H4, H5, H6 and H7": "1 C at 1.08 to 1.10 Å", "H8": "1 N at 1.01 Å, facing 1 I at 3.02 Å (N–H···I 134°)", "N": "2 H at 1.01 Å (112° apart) and 1 C at 1.39 Å", "I": "1 C at 2.11 Å"}, "lowest_mixture_of_other_formulas": [{"formula": "NH4I", "space_group": "P4/nmm", "share_of_atoms": 0.353, "formation_energy_eV_per_atom": -0.499, "structure_is_from": "the Materials Project"}, {"formula": "C", "share_of_atoms": 0.353}, {"formula": "CH4", "space_group": "I-43m", "share_of_atoms": 0.294, "formation_energy_eV_per_atom": -0.258, "structure_is_from": "the Materials Project"}], "energy_above_that_mixture_meV_per_atom": 202}, "structure": {"cell": {"a": 5.492, "b": 8.691, "c": 15.306}, "sites": [["C", "4a", 0.0292, 0.0042, 0.4226], ["C", "4a", 0.0228, 0.6374, 0.9329], ["C", "4a", 0.0477, 0.5194, 0.3994], ["C", "4a", 0.1081, 0.5324, 0.9944], ["C", "4a", 0.1344, 0.4146, 0.3384], ["C", "4a", 0.1491, 0.6623, 0.8555], ["C", "4a", 0.1743, 0.5478, 0.4771], ["H", "4a", 0.0774, 0.1985, 0.9774], ["H", "4a", 0.0326, 0.3942, 0.2788], ["H", "4a", 0.048, 0.8811, 0.4091], ["H", "4a", 0.121, 0.0804, 0.1132], ["H", "4a", 0.0636, 0.5557, 0.1336], ["H", "4a", 0.1457, 0.1982, 0.5539], ["H", "4a", 0.2104, 0.0546, 0.4261], ["H", "4a", 0.1267, 0.6436, 0.598], ["N", "4a", 0.0953, 0.662, 0.5338], ["I", "4a", 0.0049, 0.8172, 0.7633]], "relaxed_in": "r²SCAN+rVV10", "before_relaxation": {"source": "a measured one from the Crystallography Open Database", "space_group": "P2_12_12_1", "cell": {"a": 5.591, "b": 8.941, "c": 15.674}, "sites": [["C", "4a", 0.011, 0.0148, 0.4264], ["C", "4a", 0.028, 0.6329, 0.9299], ["C", "4a", 0.061, 0.5276, 0.397], ["C", "4a", 0.122, 0.5342, 0.9912], ["C", "4a", 0.14, 0.4273, 0.3357], ["C", "4a", 0.1534, 0.6516, 0.8536], ["C", "4a", 0.178, 0.5491, 0.4731], ["H", "4a", 0.0326, 0.2081, 0.9812], ["H", "4a", 0.0575, 0.4137, 0.2848], ["H", "4a", 0.0615, 0.9127, 0.4209], ["H", "4a", 0.0772, 0.0825, 0.1139], ["H", "4a", 0.0924, 0.5401, 0.1204], ["H", "4a", 0.1143, 0.1842, 0.5601], ["H", "4a", 0.148, 0.0793, 0.4259], ["H", "4a", 0.1665, 0.6711, 0.5784], ["N", "4a", 0.093, 0.6567, 0.5309], ["I", "4a", 0.0107, 0.799, 0.7627]]}}, "measured": ["Measured at 294 K: a = 5.591 Å, b = 8.941 Å and c = 15.674 Å (Luo et al., Acta Crystallographica E, 2008; COD 2217787). The relaxed volume is 6.8% smaller. In the measured cell, the relaxed fractional coordinates put every atom but H within 0.17 Å of its measured place, and every H within 0.46 Å. A measured place of H is often rough, above all where it was found with X-rays, which hardly see H and put it too near the atom that it is bonded to. One C atom's 2 nearest C in the measured crystal lie at a mean of 1.37 Å, and in the relaxed one the same atoms lie at a mean of 1.40 Å. Either the calculation or the measurement may be at fault, since published coordinates are often much less sure than the cell."], "notes_on_the_results": {"notes": ["DFT reaches this structure both by itself and after a learned potential has taken the relaxation's first steps. No distortion of lower symmetry was looked for, except any that an order of spins or orbitals brings, so the crystal may be unstable against one.", "Its volume ends 7% smaller than in the measured structure from which it began. The calculation leaves out thermal and zero-point expansion.", "The strongest bonds, judged by their lengths, form separate C₇H₈NI groups, and the shortest contact between those is H–N at 2.33 Å. Between atoms other than H it is N–N at 3.31 Å.", "No moments survive from a start with parallel spins.", "The band gap is indirect, from Γ to a point near k = (0.33, 0.33, 0). The least direct gap lies at Γ. Here k is in the reciprocal axes of the conventional cell."]}, "run_times": {"relaxation_and_ground_state": ["The learned potential PET-MAD, first guess at the structure, which DFT may not use (68 atoms): 36 s on 4 vCPUs (AMD EPYC).", "r²SCAN+rVV10 single point, 3 runs (68 atoms, 12 k-points): from 7 s to 18 s (spin-polarised) on 16 vCPUs (AMD EPYC), summing to 39 s.", "r²SCAN+rVV10 relaxation, 5 runs (68 atoms): from 21 s (12 k-points, 2 steps) to 36 s (12 k-points, 13 steps) on 16 vCPUs, summing to 2.3 min.", "r²SCAN+rVV10 single point with band energies, 2 runs (68 atoms, 12 k-points): 14 s (bands at 14 k-points) and 24 s (bands at 37 k-points) on 16 vCPUs (AMD EPYC).", "r²SCAN+rVV10+SOC single point with band energies (68 atoms, 12 k-points, bands at 14 k-points): 38 s on 16 vCPUs (AMD EPYC).", "Together these used 70 vCPU-minutes."]}}